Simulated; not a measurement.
{"formula": "Hg2Sb2O7", "space_group": "Fd-3m", "property": "phonon spectrum", "method": {"name": "harmonic phonons by finite displacements in r²SCAN", "program": "The DFT code for the forces and phonopy 4.13 for the interpolation, with our own scripts for the force constants and sums", "known_error": "In our tests of r²SCAN on insulators without moments, the highest optical frequency at Γ, without any longitudinal shift, was typically 1.3% from the measured one (91 crystals) and the entropy at 298 K 1.2% (62), with nine in ten within about 6 and 4%, but one soft polar mode was 30% too low."}, "notes": ["The force constants are from frozen waves at 3 distinct wavevectors, on a superlattice that is at least 14 Å across.", "The LO–TO splitting is from Born charges and ε∞ found by perturbation theory with r²SCAN.", "The sums over the modes are given whether or not the crystal survives to each temperature, and leave out anharmonicity and thermal expansion.", "An instability between the calculated wavevectors could be missed, as could a weak one to a uniform strain.", "The Debye temperature is that of a Debye spectrum with the same mean frequency, and can lie far from the usual one, which rests on the sound waves.", "The dispersion's lines are in the reciprocal axes of the conventional cell, and run from Γ up to the wave that doubles the primitive cell. A point with * is interpolated, which is least sure for the lowest branches, and can make a real mode imaginary. At ζ = 0 the longitudinal modes have their shift for that direction.", "The values leave out spin–orbit coupling.", "The remaining notes are on the crystal's structure and ground state.", "With spin–orbit coupling a gap in r²SCAN is usually too narrow, so it needn't be nearer the real one than the gap without."], "values": {"has_imaginary_modes": false, "highest_frequency_cm-1": 828, "optical_frequencies_at_gamma_cm-1": [64, 64, 64, 73, 73, 73, 77, 77, 95, 95, 95, 150, 150, 150, 157, 198, 198, 208, 208, 208, 226, 226, 226, 257, 257, 257, 274, 274, 274, 303, 303, 303, 328, 337, 337, 340, 340, 340, 375, 375, 375, 432, 432, 432, 437, 437, 454, 454, 454, 476, 505, 592, 592, 592, 687, 687, 687, 739, 739, 739, 810, 810, 810], "frequencies_at_zone_boundary_cm-1": {"L": [52, 52, 61, 61, 65, 79, 79, 84, 84, 84, 96, 99, 99, 126, 139, 169, 169, 169, 172, 172, 196, 196, 213, 219, 219, 230, 245, 245, 263, 275, 281, 281, 301, 313, 313, 315, 315, 342, 358, 360, 360, 370, 400, 400, 415, 415, 423, 423, 450, 457, 457, 479, 497, 498, 592, 648, 648, 661, 661, 714, 714, 739, 745, 818, 818, 826], "X": [57, 57, 66, 66, 72, 72, 77, 77, 88, 88, 90, 90, 121, 121, 158, 158, 177, 177, 179, 179, 186, 186, 210, 210, 228, 228, 251, 251, 254, 254, 279, 279, 300, 300, 315, 315, 348, 348, 349, 349, 374, 374, 389, 389, 415, 415, 418, 418, 451, 451, 483, 483, 491, 491, 628, 628, 640, 640, 683, 683, 724, 724, 791, 791, 825, 825]}, "dispersion_cm-1": {"(ζ, 0, 0)": {"ζ = 0": [0, 0, 0, 64, 64, 64, 73, 73, 74, 77, 77, 95, 95, 100, 150, 150, 150, 157, 198, 198, 208, 208, 208, 226, 226, 255, 257, 257, 257, 274, 274, 274, 303, 303, 303, 328, 337, 337, 340, 340, 345, 375, 375, 417, 432, 432, 437, 437, 454, 454, 454, 476, 483, 505, 592, 592, 592, 687, 687, 739, 739, 739, 755, 810, 810, 810], "ζ = 1/2*": [40, 40, 65, 65, 67, 68, 75, 78, 78, 81, 97, 101, 101, 128, 140, 140, 146, 162, 189, 192, 199, 199, 216, 216, 220, 243, 253, 253, 254, 266, 289, 289, 292, 311, 312, 312, 317, 343, 343, 356, 374, 374, 378, 405, 422, 423, 423, 428, 455, 455, 467, 480, 484, 503, 603, 603, 624, 672, 672, 725, 730, 730, 768, 806, 819, 819], "ζ = 1": [57, 57, 66, 66, 72, 72, 77, 77, 88, 88, 90, 90, 121, 121, 158, 158, 177, 177, 179, 179, 186, 186, 210, 210, 228, 228, 251, 251, 254, 254, 279, 279, 300, 300, 315, 315, 348, 348, 349, 349, 374, 374, 389, 389, 415, 415, 418, 418, 451, 451, 483, 483, 491, 491, 628, 628, 640, 640, 683, 683, 724, 724, 791, 791, 825, 825]}, "(ζ, ζ, 0)": {"ζ = 0": [0, 0, 0, 64, 64, 64, 73, 73, 74, 77, 77, 95, 95, 100, 150, 150, 150, 157, 198, 198, 208, 208, 208, 226, 226, 255, 257, 257, 257, 274, 274, 274, 303, 303, 303, 328, 337, 337, 340, 340, 345, 375, 375, 417, 432, 432, 437, 437, 454, 454, 454, 476, 483, 505, 592, 592, 592, 687, 687, 739, 739, 739, 755, 810, 810, 810], "ζ = 1/2*": [49, 53, 65, 66, 69, 71, 79, 80, 81, 82, 100, 106, 122, 134, 138, 139, 140, 176, 183, 186, 189, 191, 219, 219, 220, 239, 249, 250, 254, 269, 282, 290, 295, 298, 318, 322, 325, 328, 341, 362, 375, 376, 397, 399, 416, 419, 421, 422, 443, 457, 468, 484, 488, 500, 609, 609, 647, 668, 685, 691, 716, 733, 767, 811, 818, 826], "ζ = 1": [57, 57, 66, 66, 72, 72, 77, 77, 88, 88, 90, 90, 121, 121, 158, 158, 177, 177, 179, 179, 186, 186, 210, 210, 228, 228, 251, 251, 254, 254, 279, 279, 300, 300, 315, 315, 348, 348, 349, 349, 374, 374, 389, 389, 415, 415, 418, 418, 451, 451, 483, 483, 491, 491, 628, 628, 640, 640, 683, 683, 724, 724, 791, 791, 825, 825]}, "(ζ, ζ, ζ)": {"ζ = 0": [0, 0, 0, 64, 64, 64, 73, 73, 74, 77, 77, 95, 95, 100, 150, 150, 150, 157, 198, 198, 208, 208, 208, 226, 226, 255, 257, 257, 257, 274, 274, 274, 303, 303, 303, 328, 337, 337, 340, 340, 345, 375, 375, 417, 432, 432, 437, 437, 454, 454, 454, 476, 483, 505, 592, 592, 592, 687, 687, 739, 739, 739, 755, 810, 810, 810], "ζ = 1/4*": [35, 35, 63, 64, 65, 65, 77, 77, 78, 78, 90, 99, 99, 124, 138, 149, 152, 152, 190, 190, 202, 202, 211, 223, 223, 246, 248, 248, 260, 277, 281, 281, 309, 310, 310, 317, 317, 322, 348, 358, 358, 384, 384, 402, 425, 425, 429, 429, 452, 457, 457, 478, 488, 503, 592, 612, 612, 682, 682, 726, 726, 739, 749, 814, 814, 819], "ζ = 1/2": [52, 52, 61, 61, 65, 79, 79, 84, 84, 84, 96, 99, 99, 126, 139, 169, 169, 169, 172, 172, 196, 196, 213, 219, 219, 230, 245, 245, 263, 275, 281, 281, 301, 313, 313, 315, 315, 342, 358, 360, 360, 370, 400, 400, 415, 415, 423, 423, 450, 457, 457, 479, 497, 498, 592, 648, 648, 661, 661, 714, 714, 739, 745, 818, 818, 826]}}, "density_of_states": {"bin_width_cm-1": 50, "percent_of_modes": [1, 15, 8, 9, 9, 8, 9, 6, 9, 7, 1, 1, 4, 4, 4, 2, 4]}, "mean_frequency_cm-1": 337, "mean_frequency_by_element_cm-1": {"Hg": 87, "Sb": 243, "O": 435}, "debye_temperature_of_the_mean_frequency_K": 646, "widest_gap_cm-1": 87, "branch_groups": [{"branches": 54, "range_cm-1": [0, 505], "kinetic_energy_percent": {"O": 56, "Hg": 22, "Sb": 21}}, {"branches": 12, "range_cm-1": [592, 828], "kinetic_energy_percent": {"O": 96}}], "zero_point_energy_meV_per_atom": 62.6, "vibrational_free_energy_meV_per_atom": {"50 K": 62, "100 K": 60, "200 K": 48, "298 K": 29, "600 K": -67, "1000 K": -250}, "vibrational_entropy_J_per_K_mol_atoms": {"50 K": 2.3, "100 K": 6.8, "200 K": 15.4, "298 K": 22.5, "600 K": 37.6, "1000 K": 49.8}, "isochoric_heat_capacity_J_per_K_mol_atoms": {"50 K": 4.2, "100 K": 9.1, "200 K": 15.9, "298 K": 19.5, "600 K": 23.2, "1000 K": 24.3}, "isochoric_specific_heat_at_298_K_J_per_g_K": 0.283, "mean_on_site_force_constant_N_per_m": {"Hg": 118, "Sb": 558, "O": 215}, "rms_displacement_along_one_axis_at_298_K_Å": {"Hg": 0.084, "Sb": 0.052, "O": 0.081}, "rms_displacement_along_one_axis_at_0_K_Å": {"Hg": 0.033, "Sb": 0.028, "O": 0.056}}, "structure": {"origin_choice": 2, "cell": {"a": 10.397}, "sites": [["Hg", "16c", 0, 0, 0], ["Sb", "16d", 0.5, 0.5, 0.5], ["O", "8a", 0.125, 0.125, 0.125], ["O", "48f", 0.4301, 0.125, 0.125]], "relaxed_in": "r²SCAN", "starting_structure": "a calculated one from the Materials Project"}, "ground_state": {"method": "r²SCAN", "program": "dft", "energy_above_hull_meV_per_atom": 0, "magnetic_order": "none"}, "notes_on_the_results": {"notes": ["The optical frequencies at Γ are without the shift of the longitudinal modes, which takes none above the highest.", "The zone's boundary is listed only where a wave doubles the cell. The softest mode there has 94% of its kinetic energy on Hg, and moves the atoms mostly across the wavevector. Hg moves furthest.", "The remaining notes are on the crystal's structure and ground state.", "At its size, the gap in r²SCAN is typically 20 to 40% too narrow, by our tests, and can be under half the real one."]}, "run_times": {"this_property": ["r²SCAN single point (22 atoms, 6×6×6 k-mesh): 18 s on 4 vCPUs (AMD EPYC).", "r²SCAN single point, 19 runs: from 32 s (22 atoms, 6×6×6 k-mesh) to 2.0 min (44 atoms, 108 k-points) on 16 vCPUs, summing to 22 min.", "r²SCAN DFPT permittivity and Born charges with their ground state (22 atoms, 5×5×5 k-mesh, further k-points of its own for the field's response): 81 s on 16 vCPUs (AMD EPYC).", "phonopy, phonon spectrum and thermal properties from given force constants (22 atoms): 4 s on 4 vCPUs (AMD EPYC).", "phonopy, phonon density of states from given force constants (22 atoms): 2 s on 4 vCPUs (AMD EPYC).", "phonopy, phonon dispersion from given force constants (22 atoms): 2 s on 4 vCPUs (AMD EPYC).", "Together these used 6.4 vCPU-hours."]}}